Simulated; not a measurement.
{"formula": "Rb2Mn(SeO4)2·6H2O", "space_group": "P2_1/c", "property": "effective masses", "method": {"name": "r²SCAN+U without spin–orbit coupling or phonons, as the bare bands' conductivity masses, averaged over each edge's carriers at 300 K", "program": "The DFT code and BoltzTraP2 26.3.1"}, "notes": ["A carrier's mass is the harmonic mean over directions.", "The distance to the next band is the least at one k-point, among the states within 0.1 eV of the edge.", "A density-of-states mass is that of one band with both spins which would hold as many carriers.", "The moments are held in their order, which a real crystal may have lost at 300 K. Another order, even of nearly the same energy, can halve or double a heavy mass.", "Values are capped at 50 mₑ. A heavier mass is only rough, and the interpolation's noise can make it far too light.", "These masses can depend strongly on the U, and with the same U two codes differed by a quarter in one of our tests. Real carriers in such a crystal may hop as small polarons, which are left out.", "Coordinates of k are in the reciprocal axes of the conventional cell.", "The remaining notes are on the crystal's structure and ground state.", "In our tests on oxides of divalent Mn or Ni, the gap in r²SCAN with a U was mostly too narrow, by up to 1.8 eV.", "r²SCAN+U can choose the wrong magnetic order, or give one to a crystal that really has none."], "caution": "Some of these results are doubtful; see the notes after them.", "structure": {"cell": {"a": 6.385, "b": 12.716, "c": 9.4, "beta": 104.86}, "sites": [["Rb", "4e", 0.3433, 0.156, 0.6364], ["Mn", "2a", 0, 0, 0], ["H", "4e", 0.0077, 0.6884, 0.6516], ["H", "4e", 0.0746, 0.5999, 0.7716], ["H", "4e", 0.1001, 0.1266, 0.2489], ["H", "4e", 0.321, 0.0907, 0.2165], ["H", "4e", 0.3348, 0.6432, 0.5243], ["H", "4e", 0.345, 0.5618, 0.4012], ["Se", "4e", 0.2711, 0.6357, 0.0931], ["O", "4e", 0.0221, 0.1152, 0.8262], ["O", "4e", 0.0392, 0.678, 0.1202], ["O", "4e", 0.1713, 0.1125, 0.1702], ["O", "4e", 0.2294, 0.5666, 0.9409], ["O", "4e", 0.3016, 0.5698, 0.4936], ["O", "4e", 0.3992, 0.5602, 0.2312], ["O", "4e", 0.4296, 0.7368, 0.0854]], "relaxed_in": "r²SCAN+U (U = 1.7 eV on Mn)", "starting_structure": "a calculated one from the Materials Project"}, "values": {"electron_mass_mₑ": 0.6, "electron_masses_by_direction_mₑ": {"at 8° from a": 0.59, "at 8° from the normal to the ab plane": 0.6, "along b": 0.62}, "electron_density_of_states_mass_mₑ": 0.4, "effective_density_of_conduction_states_at_300_K_per_cm3": 6.4e+18, "conduction_bottom_at": "Γ", "distance_to_the_next_conduction_band_of_its_spin_eV": 0.58, "distance_to_the_conduction_bottom_of_the_other_spin_eV": 0.06, "hole_mass_mₑ": "over 50", "hole_masses_by_direction_mₑ": {"at 5° from a": 25, "at 5° from the normal to the ab plane": "over 50", "along b": "over 50"}, "hole_density_of_states_mass_mₑ": 11, "effective_density_of_valence_states_at_300_K_per_cm3": 8.7e+20, "valence_top_at": "zone-boundary point k = (0.5, 0, 0)", "distance_to_the_next_valence_band_of_its_spin_eV": 0.0, "distance_to_the_valence_top_of_the_other_spin_eV": 1.85}, "ground_state": {"method": "r²SCAN+U", "program": "dft", "energy_above_hull_meV_per_atom": 0, "magnetic_order": "ferromagnetic", "kind_of_order_is_decided_in_this_method": false}, "notes_on_the_results": {"notes": ["Holes, whose edge lies at the zone-boundary point k = (0.5, 0, 0): 25.0 mₑ at 5° from a, 110 at 5° from the normal to the ab plane and 280 along b, with a harmonic mean of 57. Their density-of-states mass, that of one band with both spins which would hold as many carriers as all their valleys do, is 10.6 mₑ. At the edge's own wavevector, the next band of its spin lies 0.01 eV lower. Among the states within 0.1 eV of the edge, that vertical distance falls to zero. The other spin's edge lies about 1.85 eV lower.", "The remaining notes are on the crystal's structure and ground state.", "The magnetic order is undecided, since the lowest states are too close to rank with confidence."], "on_the_method": {"known_error": "We have no test on magnets or on bands as narrow as its holes', whose masses depend strongly on the functional and the U, and whose real carriers often hop as small polarons."}}, "run_times": {"this_property": ["r²SCAN+U single point with band energies, 6 runs (62 atoms, 48 k-points, spin-polarised): from 66 s (bands at 32 k-points) to 4.4 min (bands at 320 k-points) on 16 vCPUs (AMD EPYC), summing to 17 min.", "BoltzTraP2, band interpolation and Boltzmann transport (62 atoms, 8 bands, 359 irreducible k-points): 9 s on 4 vCPUs (Intel Xeon).", "Together these used 4.5 vCPU-hours."]}}